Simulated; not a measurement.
{"series": "the O vacancy + H₂ → 2 H on its cations, at the vacancy that O238 leaves in a stack of amorphous HfO₂ on amorphous InGa₃Zn₂O₈, and in stacks made from the same glass, by the channel's share of In among In and Ga", "what_changes": "the channel's share of In among In and Ga, and with it the glass's own bonds and built-in field, as it rearranged when its cations were replaced. So a change between members is partly an accident of this small cell, and needn't have the sign of the mean over a film", "about": "These values are gathered from the members' own records, and the series may have further members that aren't given here. A pair of members is compared in the methods that have both. The methods disagree on it if two put it in opposite orders, each by more than any stated margin, and it's otherwise too close to tell if one is within that margin. Signs are counted likewise. A percentage is null where the mean size is within the margin. Agreement between methods doesn't show that they're right.", "quantities": [{"quantity": "the reverse barrier, in eV", "methods_and_checks": ["Plane-wave PAW DFT, with waves that fade out about a cutoff of 510 eV and end at 561, the one k-point (¼, ¼, ¼) and 0.01 eV of Gaussian smearing. A learned potential proposed each route, and r²SCAN and HSE06 each relaxed its ends and its elastic band, unless a member's note says otherwise. The other hybrids are single points on HSE06's path, and the other functionals on r²SCAN's. Each member has its own lowest route, so the partner atoms can differ, as well as what the series changes. A route has a start and an end. Each is this route's own local minimum, with the reactants or the products side by side, and their lowest form can lie well under it. A site alone was relaxed once from the clean stack's structure, with no search for lower forms. Against 10 measured activation energies of H₂'s reaction with dangling bonds and of the H's loss, with zero-point terms, HSE06 was 0.35 eV off on average (16% of their size). That missed our marks, but beat predicting no change between like cases. The others' mean misses were: HISS 0.36 eV (17%), r²SCAN 0.39 eV (18%). At the Si and Ge of a channel, its barriers counted from H₂ in the gas were on average 0.33 eV too low (21%), and its energies to free an H atom 0.48 eV too high (18%). Some of the measured barriers count from H₂ dissolved in the oxide, which could move that first error by 0.1 eV (6%) either way. Those are all in Si, SiGe, SiC or SiO₂, and no other material's, passivant's or step's energy was checked."], "members": [{"member": "50%: a vacancy of O, with amorphous InGaZnO₄", "note": "In HSE06 and r²SCAN the start's H₂ is stretched, so it is bound to the site and not free. In r²SCAN the start lies under 0.03 eV below the top, and so is hardly a minimum. In r²SCAN another route's start, with the reactants placed otherwise, lies 0.23 eV under this one's, so the barrier from there is that much higher. The two paths differ in whether Zn46–H261 changes, so some of the functionals' spread may come from that.", "HSE06": 0.71, "HISS": 0.94, "r²SCAN": 0.63, "r²SCAN+rVV10": 0.61, "RPBE": 0.39}, {"member": "75%: a vacancy of O, with amorphous In₃GaZn₂O₈", "note": "In HSE06 and r²SCAN an atom over 5 Å away moves by over 0.4 Å between the ends, so the energies may include a change in the stack itself. The two paths differ in whether In9–O218 changes, so some of the functionals' spread may come from that.", "HSE06": 1.18, "HISS": 1.68, "r²SCAN": 1.08, "RPBE": 0.76}]}, {"quantity": "the top's height over the separated reactants, with the site neutral, any molecule in the gas and any carrier at the band edge of the material that each member names, in eV", "methods_and_checks": ["Plane-wave PAW DFT, with waves that fade out about a cutoff of 510 eV and end at 561, the one k-point (¼, ¼, ¼) and 0.01 eV of Gaussian smearing. A learned potential proposed each route, and r²SCAN and HSE06 each relaxed its ends and its elastic band, unless a member's note says otherwise. The other hybrids are single points on HSE06's path, and the other functionals on r²SCAN's. Each member has its own lowest route, so the partner atoms can differ, as well as what the series changes. A route has a start and an end. Each is this route's own local minimum, with the reactants or the products side by side, and their lowest form can lie well under it. A site alone was relaxed once from the clean stack's structure, with no search for lower forms. Against 10 measured activation energies of H₂'s reaction with dangling bonds and of the H's loss, with zero-point terms, HSE06 was 0.35 eV off on average (16% of their size). That missed our marks, but beat predicting no change between like cases. The others' mean misses were: HISS 0.36 eV (17%), r²SCAN 0.39 eV (18%). At the Si and Ge of a channel, its barriers counted from H₂ in the gas were on average 0.33 eV too low (21%), and its energies to free an H atom 0.48 eV too high (18%). Some of the measured barriers count from H₂ dissolved in the oxide, which could move that first error by 0.1 eV (6%) either way. Those are all in Si, SiGe, SiC or SiO₂, and no other material's, passivant's or step's energy was checked."], "members": [{"member": "50%: a vacancy of O, with amorphous InGaZnO₄", "note": "In HSE06 and r²SCAN the start's H₂ is stretched, so it is bound to the site and not free. In r²SCAN the start lies under 0.03 eV below the top, and so is hardly a minimum. In r²SCAN another route's start, with the reactants placed otherwise, lies 0.23 eV under this one's, so the barrier from there is that much higher. The two paths differ in whether Zn46–H261 changes, so some of the functionals' spread may come from that."}, {"member": "75%: a vacancy of O, with amorphous In₃GaZn₂O₈", "note": "In HSE06 and r²SCAN an atom over 5 Å away moves by over 0.4 Å between the ends, so the energies may include a change in the stack itself. The two paths differ in whether In9–O218 changes, so some of the functionals' spread may come from that.", "HSE06": 1.9, "HISS": 2.15, "r²SCAN": 1.65, "r²SCAN+rVV10": 1.52, "RPBE": 2.19}]}]}